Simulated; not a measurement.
{"formula": "V5Pt", "space_group": "C2/m", "property": "optical response and colour of a metal", "method": {"name": "r²SCAN", "program": "dft", "known_error": "In our tests on 21 metals, its reflectance near 633 nm missed the measured one by 4 percentage points in the median, but by 19 to 28 in copper, TiN and AuAl₂, and in an earlier test by 38 in VN."}, "notes": ["The spectrum is that of independent particles, without local fields or spin–orbit coupling. The free electrons' damping isn't calculated, but taken as 0.1 eV. The transitions between bands are smeared by 0.1 eV, and their lifetimes, which would smooth peaks and dips, are left out.", "A reflectance is a flat surface's at normal incidence, and the colour is that of its mirror reflection in daylight. They and ε are means over polarisations. The film is free-standing and has that mean ε, and the sunlight is AM1.5G. The sphere is far smaller than the wavelength, and a value for a range is a mean over photon energy. The dip is the lowest clear local minimum from 390 to 750 nm, and its place is only rough.", "The lowest plasmon is taken as the first energy at which ε₁ rises through zero with an ε₂ under 2, or under 5 if that zero is sharp. The strongest peak of energy loss can lie far higher. Over 8 eV ε₁ often grazes zero, so the plasmon can be many eV wide, and another zero could have counted. Its energy hasn't been tested against measurement."], "structure": {"cell": {"a": 9.394, "b": 3.056, "c": 5.924, "beta": 108.53}, "sites": [["V", "2a", 0, 0, 0], ["V", "4i", 0.3273, 0, 0.6714], ["V", "4i", 0.3321, 0, 0.1574], ["Pt", "2c", 0, 0, 0.5]], "relaxed_in": "r²SCAN", "starting_structure": "a calculated one from the Alexandria database"}, "values": {"unscreened_plasma_energy_of_free_electrons_eV": 4.67, "least_unscreened_plasma_energy_over_polarisations_eV": 4.19, "polarisation_of_plasmon_and_onset": "in the direction in which the crystal conducts best", "lowest_plasmon_eV": 10.98, "interband_onset_eV": null, "reflectance_percent": {"450 nm": 56, "550 nm": 58, "633 nm": 64, "650 nm": 65}, "permittivity_at_633_nm": {"ε1": -7.0, "ε2": 28}, "dip_in_reflectance": {"wavelength_nm": 480, "reflectance_percent": 55}, "interband_ε2": {"0.5 eV": 91, "0.75 eV": 65, "1 eV": 55, "1.25 eV": 49, "1.5 eV": 42, "2 eV": 26, "3 eV": 26, "5 eV": 8.2}, "plasmonic_quality_−ε1/ε2_at_633_nm": 0.25, "colour_CIELAB": {"L*": 81, "a*": 4, "b*": 3, "C*": 4}, "sunlight_absorbed_by_an_opaque_piece_percent": 35, "daylight_through_a_10_nm_film_percent": 18, "width_of_hyperbolic_range_eV": 0.0, "absorption_of_a_small_sphere_in_water_um2_per_um3": {"400 to 700 nm": 10, "700 to 1350 nm": 3.2}, "mean_interband_ε2_from_800_to_2500_nm": 57}, "ground_state": {"method": "r²SCAN", "program": "dft", "energy_above_hull_meV_per_atom": 50, "magnetic_order": "none"}, "notes_on_the_results": {"notes": ["The free electrons' plasma energy is 4.67 eV (5.0 along b, 4.8 perpendicular to the ab plane and 4.2 along a). The plasmon is given for light polarised in the direction in which the crystal conducts best. That polarisation's ε₁ first rises through zero at 2.49 eV, but with an ε₂ of 21 that is too damped to count as a plasmon. The lowest zero that is sharp, or has little loss, is the plasmon at 10.98 eV.", "For light polarised in the direction in which the crystal conducts best, the ε₂ of the transitions between bands is already over 1 at 0.3 eV, the lowest energy that is looked at, so no onset is given. A clear window, in which it stays under 1 just above the plasmon, is looked for only where the plasmon lies under 5 eV.", "At 633 nm, depending on the polarisation, the reflectance runs from 62 to 68%, a contrast of 6 points.", "The absorption of a small sphere of it in water has no strong, clear peak between 0.5 and 5 eV, but rises to 50 μm² per μm³ by 5 eV. The sphere's plasmon needs ε₁ near −3.5 and a small ε₂.", "From 2.91 eV to 3.23 eV, ε₁ is negative for one polarisation and positive for another, and that is the widest of several such stretches. But to count as hyperbolic it has to be larger in size than ε₂ in both, and no such range is 0.05 eV wide. Within that stretch it comes nearest at 2.99 eV, where ε is −1.6 + 28i along b and 1.7 + 27i at 44° from c."]}, "run_times": {"this_property": ["r²SCAN single point with independent-particle optics (6 atoms, 800 k-points, 99 bands, k·p interpolation between the k-points): 2.0 min on 4 vCPUs (AMD EPYC)."]}}